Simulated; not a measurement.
{"formula": "Ga4SbAs3", "space_group": "P-43m", "property": "core-level binding energy in X-ray photoemission", "of": {"line": "Ga 2p3/2"}, "method": {"name": "HSE06 without the valence electrons' spin–orbit coupling, with a core electron taken out of one atom in a supercell of 32 atoms, and the valence electrons relaxed (ΔSCF)", "program": "dft", "known_error": "In our tests without moments, this calculation in HSE06 put 15 measured lines of elements past Ti too low by 0.4 to 2.8 eV, so only differences between one element's crystals should be set against measurements."}, "notes": ["The hole leaves the supercell charged. The DFT code adds 0.18 eV for its periodic images, with the electrons' permittivity of 13.0 that it gives in r²SCAN.", "Counted from the valence band's top, an energy tells as much of that top as of the atom's charge, and a spectrum that is counted from the Fermi level would lie higher.", "If the valence band's top is mainly of the p states of Sb, spin–orbit coupling would raise it, and the energy with it, by tenths of an eV.", "The energies are the calculation's own, with no measured line to set their scale. In the supercell, the DFT code's search for a lower state of the electrons was off. Satellites, vibrations and surfaces are left out.", "The remaining notes are on the crystal's structure and ground state.", "With spin–orbit coupling a gap in r²SCAN+rVV10 is usually too narrow, so it needn't be nearer the real one than the gap without."], "caution": "The crystal's structure or ground state is in some doubt; see the notes after the results.", "structure": {"cell": {"a": 5.764}, "sites": [["Ga", "4e", 0.2584, 0.2584, 0.2584], ["Sb", "1a", 0, 0, 0], ["As", "3c", 0, 0.5, 0.5]], "relaxed_in": "r²SCAN+rVV10", "starting_structure": "an ordered model of a disordered alloy, made by putting other elements into a structure from the Materials Project or the Crystallography Open Database and relaxing it with the learned potential PET-OMat"}, "values": {"binding_energy_from_the_valence_band_top_eV": 1113.84, "counted_from": "the valence band's top"}, "ground_state": {"method": "r²SCAN+rVV10", "program": "dft", "energy_above_hull_meV_per_atom": 29, "magnetic_order": "none"}, "notes_on_the_results": {"notes": ["The same calculation in plain r²SCAN gives 1119.44 eV. Part of that difference is the core's own, and alike in all of the element's crystals.", "The remaining notes are on the crystal's structure and ground state.", "In r²SCAN+rVV10, a gap as narrow as this crystal's is often half the real one, or less."]}, "run_times": {"this_property": ["HSE06 single point (8 atoms, 108 k-points): 19 s on 16 vCPUs (AMD EPYC).", "r²SCAN DFPT permittivity and Born charges with their ground state (8 atoms, 256 k-points, further k-points of its own for the field's response): 22 s on 16 vCPUs (AMD EPYC).", "pydefect, image-charge correction: 2 s on 4 vCPUs (AMD EPYC).", "HSE06 ΔSCF core-level binding energy from a ground state and a spin-polarised core-hole run (32 atoms, 3×3×3 k-mesh): 10 min on 32 vCPUs (AMD EPYC).", "r²SCAN+rVV10 single point (8 atoms, 108 k-points): 8 s on 4 vCPUs (AMD EPYC).", "r²SCAN single point (8 atoms, 108 k-points): 7 s on 4 vCPUs (AMD EPYC).", "r²SCAN ΔSCF core-level binding energy from a ground state and a spin-polarised core-hole run (32 atoms, 3×3×3 k-mesh): 63 s on 16 vCPUs (AMD EPYC).", "Together these used 6.0 vCPU-hours."]}}